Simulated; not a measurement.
{"series": "A free film of a compound in the phase monoclinic (P2₁/c) with (011) faces, 8 layers of cations thick, at -3% biaxial strain, bare", "what_changes": "the compound", "about": "These values are gathered from the members' own records, and the series may have further members that aren't given here. A pair of members is compared in the methods that have both. The methods disagree on it if two put it in opposite orders, each by more than any stated margin, and it's otherwise too close to tell if one is within that margin. Signs are counted likewise. A percentage is null where the mean size is within the margin. Agreement between methods doesn't show that they're right.", "quantities": [{"quantity": "the mean surface energy of its two faces, in J/m²", "methods_and_checks": ["Single points, in VASP unless another code is named, on r²SCAN+rVV10 structures that the learned potential PET-MAD searched, at 0 K with static nuclei. One-shot HSE06 is HSE06's energy and levels on r²SCAN+rVV10's orbitals, without self-consistency. r²SCAN+rVV10's bare surface energies, as means over Wulff shapes, against 17 measured on oxides, nearly all by calorimetry on powders: 28% off on average (our mark is 25%), and 7 are too large in size; the changes between them are 79% off (mark 50%), and 37 of 49 go the right way. This missed our marks. The measurements disagree too: monoclinic ZrO2 has 3.45 J/m² by its heat of solution (Radha et al., 2009), and 1.93 by that of adsorbing water (Drazin and Castro, 2015). r²SCAN+rVV10's shifts of the outer atoms, against 18 from diffraction on TiO2, Al2O3, MgO and ZnO: 64% off on average (our mark is 40%), and 12 are too large in size; 16 of 18 have the right sign. This missed our marks. A search with twice the effort, from another seed, found a lower form, by over 0.02 J/m², in 0 of 40 bare films that keep their phase. The largest gain was 0.00 J/m², or 0% of their mean surface energy. The records give the forms so found, but a film with no such start may have missed as much."], "members": [{"member": "HfO2", "r²SCAN+rVV10": 1.985, "r²SCAN": 1.728, "PBEsol": 1.618, "LDA": 1.894, "one-shot HSE06": 1.594, "HSE06": 1.59}, {"member": "ZrO2", "r²SCAN+rVV10": 1.774, "r²SCAN": 1.537, "PBEsol": 1.461, "LDA": 1.734, "one-shot HSE06": 1.449, "HSE06": 1.448}, {"member": "Hf0.5Zr0.5O2", "r²SCAN+rVV10": 1.874, "r²SCAN": 1.627, "PBEsol": 1.535, "LDA": 1.811, "one-shot HSE06": 1.517, "HSE06": 1.515, "PBEsol in Quantum ESPRESSO": 1.551}], "agreement": {"margin": 0.02, "all methods": {"on_each_member's_sign": {"agree": 3, "disagree": 0}, "on_each_pair's_order": {"agree": 3, "disagree": 0}}, "r²SCAN against r²SCAN+rVV10": {"on_each_member's_sign": {"agree": 3, "disagree": 0}, "on_each_pair's_order": {"agree": 3, "disagree": 0}, "mean_difference": -0.247, "mean_absolute_difference_as_percent_of_the_mean_size": 13.2, "mean_absolute_difference_in_changes_between_members_as_percent_of_their_mean_size": 9.5}, "PBEsol against r²SCAN+rVV10": {"on_each_member's_sign": {"agree": 3, "disagree": 0}, "on_each_pair's_order": {"agree": 3, "disagree": 0}, "mean_difference": -0.34, "mean_absolute_difference_as_percent_of_the_mean_size": 18.1, "mean_absolute_difference_in_changes_between_members_as_percent_of_their_mean_size": 25.6}, "LDA against r²SCAN+rVV10": {"on_each_member's_sign": {"agree": 3, "disagree": 0}, "on_each_pair's_order": {"agree": 3, "disagree": 0}, "mean_difference": -0.0647, "mean_absolute_difference_as_percent_of_the_mean_size": 3.4, "mean_absolute_difference_in_changes_between_members_as_percent_of_their_mean_size": 24.2}, "one-shot HSE06 against r²SCAN+rVV10": {"on_each_member's_sign": {"agree": 3, "disagree": 0}, "on_each_pair's_order": {"agree": 3, "disagree": 0}, "mean_difference": -0.358, "mean_absolute_difference_as_percent_of_the_mean_size": 19.0, "mean_absolute_difference_in_changes_between_members_as_percent_of_their_mean_size": 31.3}, "HSE06 against r²SCAN+rVV10": {"on_each_member's_sign": {"agree": 3, "disagree": 0}, "on_each_pair's_order": {"agree": 3, "disagree": 0}, "mean_difference": -0.36, "mean_absolute_difference_as_percent_of_the_mean_size": 19.2, "mean_absolute_difference_in_changes_between_members_as_percent_of_their_mean_size": 32.7}}}, {"quantity": "the film's energy over the compound's usual crystal, in meV per cation", "methods_and_checks": ["Single points, in VASP unless another code is named, on r²SCAN+rVV10 structures that the learned potential PET-MAD searched, at 0 K with static nuclei. One-shot HSE06 is HSE06's energy and levels on r²SCAN+rVV10's orbitals, without self-consistency. r²SCAN+rVV10's bare surface energies, as means over Wulff shapes, against 17 measured on oxides, nearly all by calorimetry on powders: 28% off on average (our mark is 25%), and 7 are too large in size; the changes between them are 79% off (mark 50%), and 37 of 49 go the right way. This missed our marks. The measurements disagree too: monoclinic ZrO2 has 3.45 J/m² by its heat of solution (Radha et al., 2009), and 1.93 by that of adsorbing water (Drazin and Castro, 2015). r²SCAN+rVV10's shifts of the outer atoms, against 18 from diffraction on TiO2, Al2O3, MgO and ZnO: 64% off on average (our mark is 40%), and 12 are too large in size; 16 of 18 have the right sign. This missed our marks. A search with twice the effort, from another seed, found a lower form, by over 0.02 J/m², in 0 of 40 bare films that keep their phase. The largest gain was 0.00 J/m², or 0% of their mean surface energy. The records give the forms so found, but a film with no such start may have missed as much."], "members": [{"member": "HfO2", "r²SCAN+rVV10": 612.9, "r²SCAN": 558.1, "PBEsol": 513.2, "LDA": 554.3, "one-shot HSE06": 519.4, "HSE06": 518.7}, {"member": "ZrO2", "r²SCAN+rVV10": 556.8, "r²SCAN": 505.1, "PBEsol": 460.9, "LDA": 507.5, "one-shot HSE06": 472.9, "HSE06": 473.3}, {"member": "Hf0.5Zr0.5O2", "r²SCAN+rVV10": 583.4, "r²SCAN": 530.0, "PBEsol": 485.8, "LDA": 529.9, "one-shot HSE06": 494.8, "HSE06": 494.6}], "agreement": {"margin": 3.0, "all methods": {"on_each_member's_sign": {"agree": 3, "disagree": 0}, "on_each_pair's_order": {"agree": 3, "disagree": 0}}, "r²SCAN against r²SCAN+rVV10": {"on_each_member's_sign": {"agree": 3, "disagree": 0}, "on_each_pair's_order": {"agree": 3, "disagree": 0}, "mean_difference": -53.3, "mean_absolute_difference_as_percent_of_the_mean_size": 9.1, "mean_absolute_difference_in_changes_between_members_as_percent_of_their_mean_size": 5.5}, "PBEsol against r²SCAN+rVV10": {"on_each_member's_sign": {"agree": 3, "disagree": 0}, "on_each_pair's_order": {"agree": 3, "disagree": 0}, "mean_difference": -97.7, "mean_absolute_difference_as_percent_of_the_mean_size": 16.7, "mean_absolute_difference_in_changes_between_members_as_percent_of_their_mean_size": 6.8}, "LDA against r²SCAN+rVV10": {"on_each_member's_sign": {"agree": 3, "disagree": 0}, "on_each_pair's_order": {"agree": 3, "disagree": 0}, "mean_difference": -53.8, "mean_absolute_difference_as_percent_of_the_mean_size": 9.2, "mean_absolute_difference_in_changes_between_members_as_percent_of_their_mean_size": 16.6}, "one-shot HSE06 against r²SCAN+rVV10": {"on_each_member's_sign": {"agree": 3, "disagree": 0}, "on_each_pair's_order": {"agree": 3, "disagree": 0}, "mean_difference": -88.7, "mean_absolute_difference_as_percent_of_the_mean_size": 15.2, "mean_absolute_difference_in_changes_between_members_as_percent_of_their_mean_size": 17.1}, "HSE06 against r²SCAN+rVV10": {"on_each_member's_sign": {"agree": 3, "disagree": 0}, "on_each_pair's_order": {"agree": 3, "disagree": 0}, "mean_difference": -88.8, "mean_absolute_difference_as_percent_of_the_mean_size": 15.2, "mean_absolute_difference_in_changes_between_members_as_percent_of_their_mean_size": 19.1}}}, {"quantity": "the film's gap, in eV", "methods_and_checks": ["Single points, in VASP unless another code is named, on r²SCAN+rVV10 structures that the learned potential PET-MAD searched, at 0 K with static nuclei. One-shot HSE06 is HSE06's energy and levels on r²SCAN+rVV10's orbitals, without self-consistency. The crystals' ionisation energies in HSE06, one-shot or self-consistent, against 9 from photoemission on oxides and GaN: 7% off on average (our mark is 10%), and 3 are too large in size; the changes between them are 71% off (mark 50%), and 24 of 27 go the right way. This missed our marks. A search with twice the effort, from another seed, found a lower form, by over 0.02 J/m², in 0 of 40 bare films that keep their phase. The largest gain was 0.00 J/m², or 0% of their mean surface energy. The records give the forms so found, but a film with no such start may have missed as much. One-shot gaps are wider than self-consistent ones by 10% in TiO2, 32% in CeO2, and within 5% of them in our other compounds that had both."], "members": [{"member": "HfO2", "r²SCAN+rVV10": 4.64, "one-shot HSE06": 5.87, "HSE06": 5.77}, {"member": "ZrO2", "r²SCAN+rVV10": 4.26, "one-shot HSE06": 5.47, "HSE06": 5.37}, {"member": "Hf0.5Zr0.5O2", "r²SCAN+rVV10": 4.33, "one-shot HSE06": 5.55, "HSE06": 5.45}], "agreement": {"margin": 0.05, "all methods": {"on_each_member's_sign": {"agree": 3, "disagree": 0}, "on_each_pair's_order": {"agree": 3, "disagree": 0}}, "one-shot HSE06 against r²SCAN+rVV10": {"on_each_member's_sign": {"agree": 3, "disagree": 0}, "on_each_pair's_order": {"agree": 3, "disagree": 0}, "mean_difference": 1.22, "mean_absolute_difference_as_percent_of_the_mean_size": 27.7, "mean_absolute_difference_in_changes_between_members_as_percent_of_their_mean_size": 5.3}, "HSE06 against r²SCAN+rVV10": {"on_each_member's_sign": {"agree": 3, "disagree": 0}, "on_each_pair's_order": {"agree": 3, "disagree": 0}, "mean_difference": 1.12, "mean_absolute_difference_as_percent_of_the_mean_size": 25.4, "mean_absolute_difference_in_changes_between_members_as_percent_of_their_mean_size": 5.3}}}, {"quantity": "the crystal's ionisation energy through the film's faces, as their mean, in eV", "methods_and_checks": ["Single points, in VASP unless another code is named, on r²SCAN+rVV10 structures that the learned potential PET-MAD searched, at 0 K with static nuclei. One-shot HSE06 is HSE06's energy and levels on r²SCAN+rVV10's orbitals, without self-consistency. The crystals' ionisation energies in HSE06, one-shot or self-consistent, against 9 from photoemission on oxides and GaN: 7% off on average (our mark is 10%), and 3 are too large in size; the changes between them are 71% off (mark 50%), and 24 of 27 go the right way. This missed our marks. A search with twice the effort, from another seed, found a lower form, by over 0.02 J/m², in 0 of 40 bare films that keep their phase. The largest gain was 0.00 J/m², or 0% of their mean surface energy. The records give the forms so found, but a film with no such start may have missed as much. One-shot gaps are wider than self-consistent ones by 10% in TiO2, 32% in CeO2, and within 5% of them in our other compounds that had both."], "members": [{"member": "HfO2", "r²SCAN+rVV10": 7.65, "one-shot HSE06": 8.38, "HSE06": 8.38}, {"member": "ZrO2", "r²SCAN+rVV10": 7.5, "one-shot HSE06": 8.25, "HSE06": 8.24}, {"member": "Hf0.5Zr0.5O2", "r²SCAN+rVV10": 7.57, "one-shot HSE06": 8.31, "HSE06": 8.3}], "agreement": {"margin": 0.05, "all methods": {"on_each_member's_sign": {"agree": 3, "disagree": 0}, "on_each_pair's_order": {"agree": 3, "disagree": 0}}, "one-shot HSE06 against r²SCAN+rVV10": {"on_each_member's_sign": {"agree": 3, "disagree": 0}, "on_each_pair's_order": {"agree": 3, "disagree": 0}, "mean_difference": 0.74, "mean_absolute_difference_as_percent_of_the_mean_size": 9.8, "mean_absolute_difference_in_changes_between_members_as_percent_of_their_mean_size": 13.3}, "HSE06 against r²SCAN+rVV10": {"on_each_member's_sign": {"agree": 3, "disagree": 0}, "on_each_pair's_order": {"agree": 3, "disagree": 0}, "mean_difference": 0.733, "mean_absolute_difference_as_percent_of_the_mean_size": 9.7, "mean_absolute_difference_in_changes_between_members_as_percent_of_their_mean_size": 6.7}}}, {"quantity": "the mean surface stress, in N/m", "methods_and_checks": ["Single points, in VASP unless another code is named, on r²SCAN+rVV10 structures that the learned potential PET-MAD searched, at 0 K with static nuclei. One-shot HSE06 is HSE06's energy and levels on r²SCAN+rVV10's orbitals, without self-consistency. It hasn't been checked against measurements. A search with twice the effort, from another seed, found a lower form, by over 0.02 J/m², in 0 of 40 bare films that keep their phase. The largest gain was 0.00 J/m², or 0% of their mean surface energy. The records give the forms so found, but a film with no such start may have missed as much."], "members": [{"member": "HfO2", "r²SCAN+rVV10": 3.77}, {"member": "ZrO2", "r²SCAN+rVV10": 3.52}, {"member": "Hf0.5Zr0.5O2", "r²SCAN+rVV10": 3.68}]}]}